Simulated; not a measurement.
{"formula": "Ca2Gd2NiMnO8", "space_group": "Cm", "property": "effective masses", "method": {"name": "r²SCAN+U without spin–orbit coupling or phonons, as the bare bands' conductivity masses, averaged over each edge's carriers at 300 K", "program": "The DFT code and BoltzTraP2 26.3.1"}, "notes": ["A carrier's mass is the harmonic mean over directions.", "The distance to the next band is the least at one k-point, among the states within 0.1 eV of the edge.", "A density-of-states mass is that of one band with both spins which would hold as many carriers.", "Spin–orbit coupling on its heavy atoms can change the masses markedly.", "The moments are held in their order, which a real crystal may have lost at 300 K. Another order, even of nearly the same energy, can halve or double a heavy mass.", "These masses can depend strongly on the U, and with the same U two codes differed by a quarter in one of our tests. Real carriers in such a crystal may hop as small polarons, which are left out.", "Coordinates of k are in the reciprocal axes of the conventional cell.", "The remaining notes are on the crystal's structure and ground state.", "In our tests on oxides, the gap in r²SCAN with a U missed measured ones by 0.5 eV on average, and was about as often too wide as too narrow.", "r²SCAN+U can choose the wrong magnetic order, or give one to a crystal that really has none."], "caution": "Some of these results are doubtful; see the notes after them.", "structure": {"cell": {"a": 11.663, "b": 5.258, "c": 5.509, "beta": 90.5}, "sites": [["Ca", "2a", 0, 0, 0], ["Ca", "2a", 0.2113, 0, 0.5106], ["Gd", "2a", 0.494, 0, 0.4621], ["Gd", "2a", 0.7176, 0, 0.9702], ["Ni", "2a", 0.3555, 0, 0.9849], ["Mn", "2a", 0.857, 0, 0.4854], ["O", "2a", 0.0185, 0, 0.4297], ["O", "2a", 0.1837, 0, 0.9255], ["O", "2a", 0.5353, 0, 0.0585], ["O", "2a", 0.685, 0, 0.5508], ["O", "4b", 0.3358, 0.2542, 0.2468], ["O", "4b", 0.3764, 0.2538, 0.7247]], "relaxed_in": "r²SCAN+U (U = 2.4 eV on Ni and 1.7 eV on Mn)", "starting_structure": "a calculated one from the Materials Project"}, "values": {"electron_mass_mₑ": 4.3, "electron_masses_by_direction_mₑ": {"along b": 2.8, "along a": 3.6, "along c": 16}, "electron_density_of_states_mass_mₑ": 4.3, "effective_density_of_conduction_states_at_300_K_per_cm3": 2.2e+20, "conduction_bottom_at": "zone-boundary point k = (0, 0, 0.5)", "distance_to_the_next_conduction_band_of_its_spin_eV": 0.61, "distance_to_the_conduction_bottom_of_the_other_spin_eV": 0.81, "hole_mass_mₑ": 0.77, "hole_masses_by_direction_mₑ": {"along b": 0.51, "along c": 0.53, "along a": 33}, "hole_density_of_states_mass_mₑ": 1.4, "effective_density_of_valence_states_at_300_K_per_cm3": 4.1e+19, "valence_top_at": "zone-boundary point k = (0, 0, 0.5)", "distance_to_the_next_valence_band_of_its_spin_eV": 0.04, "distance_to_the_valence_top_of_the_other_spin_eV": 0.64}, "ground_state": {"method": "r²SCAN+U", "program": "dft", "energy_above_hull_meV_per_atom": 44, "magnetic_order": "ferrimagnetic"}, "notes_on_the_results": {"on_the_method": {"known_error": "We have no test on magnets or on bands as narrow as its electrons', whose masses depend strongly on the functional and the U, and whose real carriers often hop as small polarons."}}, "run_times": {"this_property": ["r²SCAN+U single point with band energies, 6 runs (14 atoms, 240 k-points, spin-polarised): from 36 s (bands at 94 k-points) to 2.4 min (bands at 320 k-points) on 16 vCPUs (Intel Xeon), summing to 8.6 min.", "BoltzTraP2, band interpolation and Boltzmann transport (14 atoms, 4 bands, 622 irreducible k-points): 7 s on 4 vCPUs (AMD EPYC).", "Together these used 2.3 vCPU-hours."]}}